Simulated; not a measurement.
{"formula": "SrCo2P2N", "space_group": "I4/mmm", "property": "Bader charges", "method": {"name": "r²SCAN, with Bader's analysis of the density", "program": "our DFT code", "known_error": "In our tests on over 100 crystals, our DFT code's and VASP's mean charges of an element differed by 0.01 e in the median, and by about 0.3 e at most, in perchlorates, where our DFT code's match a calculation with all the electrons."}, "notes": ["A Bader charge is not an oxidation state: in a salt it's usually smaller, and in an alloy it also counts how the atoms share the space.", "Our own script averages the atoms' charges, and gives any maximum of the density on a bond between two like atoms of a non-metal or metalloid to those atoms.", "Electrons between the atoms, as in an electride, count as an atom's unless the density has a maximum there."], "caution": "The crystal's structure or ground state is in some doubt; see the notes after the results.", "values": {"mean_charges_e": {"Sr": 1.46, "Co": 0.06, "P": 0.26, "N": -2.1}, "mean_basin_volumes_Å3": {"Sr": 15.8, "Co": 11.9, "P": 13.5, "N": 13.5}}, "structure": {"cell": {"a": 3.762, "c": 11.327}, "sites": [["Sr", "2a", 0, 0, 0], ["Co", "4d", 0, 0.5, 0.25], ["P", "4e", 0, 0, 0.3492], ["N", "2b", 0, 0, 0.5]], "relaxed_in": "r²SCAN", "starting_structure": "a calculated one, made by putting other elements into a structure from the Materials Project or the Crystallography Open Database and relaxing it with the learned potential PET-OMat"}, "ground_state": {"method": "r²SCAN", "program": "our DFT code", "energy_above_hull_meV_per_atom": 39, "magnetic_order": "ferromagnetic", "kind_of_order_is_decided_in_this_method": false}, "notes_on_the_results": {"notes": ["The remaining notes are on the crystal's structure and ground state.", "The magnetic order is undecided, since the lowest states are too close to rank with confidence. DFT often gives a metal weak moments that the real one lacks, so this one's may not be real."]}, "run_times": {"this_property": ["Our DFT code, r²SCAN single point with Bader charges (6 atoms, 1,200 k-points, spin-polarised): 41 s on 4 vCPUs (AMD EPYC)."]}}